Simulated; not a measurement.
{"formula": "Zr2MoGa", "space_group": "P4/mmm", "property": "orbital make-up of the electronic states", "method": {"name": "r²SCAN, with Löwdin's projections of the states", "program": "our DFT code", "known_error": "In our tests on 61 crystals, our DFT code and VASP agreed within 0.05 eV on a centre and 1 point on a share nine times in ten, but another choice of orbitals often changes a share by 10 to 60% of itself, and typically moves a centre by 0.1 eV, or by 0.3 for an early metal's d and 0.7 for a metal's p."}, "notes": ["Our DFT code projects the states on free atoms' orbitals, made orthogonal by Löwdin's method, and our own script averages over energy, so counts and shares are approximate.", "A shell's centre is the mean energy of the middle 80% of its filled states, over all its element's atoms, and its marks are the means around their 10% and 90% points. Its count includes its share of the bonds, so a formally empty shell has one too.", "Energies are from the Fermi level, and states are counted down to −17 eV. A shell may have gaps between its marks, so its centre is a mean and needn't be a level. Weight in a distant band can pull a mark far out, and the centre too.", "Densities of states are of both spins, and are converged to about 5%, except beside narrow peaks and in dips. Those at the Fermi level are averaged over about 0.1 eV, so beside a steep edge they take in its tail.", "The rest of the states lies in shells that aren't named, such as most elements' outer s, or in no orbital, as between the atoms. Most metals' empty p shells aren't projected on, so their neighbours' counts and shares take in part of that weight."], "structure": {"cell": {"a": 3.44, "c": 6.343}, "sites": [["Zr", "2g", 0, 0, 0.2426], ["Mo", "1c", 0.5, 0.5, 0], ["Ga", "1d", 0.5, 0.5, 0.5]], "relaxed_in": "r²SCAN", "starting_structure": "a calculated one from the Alexandria database"}, "values": {"filled_shells": {"Zr 4d": {"electrons_per_atom": 3.0, "centre_eV": -1.72, "lower_mark_eV": -4.1, "upper_mark_eV": -0.4}, "Mo 4d": {"electrons_per_atom": 5.4, "centre_eV": -1.49, "lower_mark_eV": -2.9, "upper_mark_eV": -0.5}, "Ga 4s": {"electrons_per_atom": 1.1, "centre_eV": -6.6, "lower_mark_eV": -7.9, "upper_mark_eV": -3.7}, "Ga 4p": {"electrons_per_atom": 2.3, "centre_eV": -2.23, "lower_mark_eV": -4.9, "upper_mark_eV": -0.4}}, "states_at_the_fermi_level_per_eV_per_atom": 0.58, "mean_states_per_eV_per_atom_in_ranges_from_the_fermi_level": {"−1.5 to 0 eV": 1.22, "−0.3 to 0 eV": 0.73, "0 to 0.3 eV": 0.52, "0 to 1.5 eV": 0.5}, "shares_at_the_fermi_level_percent": {"Zr 4d": 41, "Mo 4d": 35, "Ga 4p": 16, "Ga 4s": 1, "the rest": 8}, "states_at_the_fermi_level_per_eV_per_atom_of_its_element": {"Zr 4d": 0.47, "Mo 4d": 0.81, "Ga 4s": 0.013, "Ga 4p": 0.36}}, "ground_state": {"method": "r²SCAN", "program": "our DFT code", "energy_above_hull_meV_per_atom": 68, "magnetic_order": "none"}, "notes_on_the_results": {"notes": ["Within 1.5 eV of the Fermi level the density of states, per eV and atom and averaged over about 0.1 eV, is highest (1.91) at −1.20 eV. It stays above half of that from −1.73 to −0.28 eV, which reaches beyond those 1.5 eV. Within 1.5 eV of the Fermi level it is lowest (0.29) at +0.40 eV."]}, "run_times": {"this_property": ["Our DFT code, r²SCAN single point with density of states (4 atoms, 600 k-points, 3,971-point k-mesh for the density of states): 24 s on 4 vCPUs (AMD EPYC)."]}}